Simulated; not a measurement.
{"material": "amorphous Si₆₅H₁₉N₁₆ at 2.004 g/cm³", "family": "covalent amorphous films", "design": {"base": "Si", "second": "H", "second_percent": 19, "third": "N", "third_percent": 16, "fourth": null, "fourth_percent": 0, "packing": 84}, "nominal_atomic_percent": {"H": 19.0, "N": 16.0, "Si": 65.0}, "method": "One cell of this glass, which learned potentials quenched from the melt and DFT then relaxed. One cell's values scatter about the glass's. Springs hindered gas molecules from forming while it was hot, and where there is Si they also hinder any O from bonding to C or H. The density is an input. So fast a quench leaves far more dangling bonds than a real film has, and the composition may really crystallise or unmix. VASP then calculated the cells in r²SCAN+rVV10 at one k-point, without spin. A learned potential proposes how the ions follow a strain or a field, and directions in which it slides are pinned. That can leave one cell's modulus a fifth too high. The moduli are Voigt's averages, an upper bound. Neighbours are counted within 0.4 Å of the sum of their covalent radii but not across four-membered rings, and their means are over the atoms other than hydrogen. The mean bond length averages each kind of bond's median, and leaves out bonds to hydrogen. The formation energy is from the elements' crystals and molecules, with no correction. The electrons' responses are plain r²SCAN's. The spectrum is of independent electrons on a finer mesh, with the empty bands raised by HSE06's shift. The index is at 633 nm, from ε∞ in a finite field, with that spectrum's dispersion.", "check_against_measurements": {"summary": "Against measurements on deposited films, at their measured densities, this method's mean error, and its root-mean-square error in a change, were: Young's modulus 15% high and 31% (9 cases, and 4 with no value); index 31% high and 76% (10 cases, and 7 with no value); dielectric constant κ 4% low and 23% (13 cases, and 1 with no value). Over amorphous materials of all sorts, they were 1% high and 2% for 50 bond lengths, and 1% high and 13% for 53 coordination numbers. The index did no better than predicting no change. No formation energy or thermal conductivity was compared.", "properties": {"Young's modulus": {"bar": "missed, with an error in a change of 31%, against a bar of 22% and 143% for predicting no change", "least_change_taken_as_resolved": "37%"}, "dielectric constant κ": {"bar": "missed, with an error in a change of 23%, against a bar of 15% and 40% for predicting no change", "least_change_taken_as_resolved": "27%"}, "mean bond length": {"bar": "missed, with an error in a change of 2.7% among films, against a bar of 2% and 22% for predicting no change", "least_change_taken_as_resolved": "4%"}, "mean coordination number": {"bar": "missed, with an error in a change of 13% (15% among films), against a bar of 10% and 69% for predicting no change", "least_change_taken_as_resolved": "17%"}}, "failed": {"refractive index": "an error in a change of 76%, against a bar of 3.5% and 18% for predicting no change"}}, "atoms_in_the_cell": {"H": 22, "N": 18, "Si": 74}, "density_g_per_cm3": 2.004, "youngs_modulus_gpa": 82.088, "mean_coordination": 3.826, "mean_bond_length_angstrom": 2.165, "formation_energy_ev_per_atom": -0.099, "pressure_gpa": -0.586, "static_dielectric_constant": 9.268, "refractive_index": 3.291, "bulk_modulus_gpa": 48.067, "shear_modulus_gpa": 33.771, "electronic_dielectric_constant": 7.679, "hse06_gap_between_levels_at_gamma_ev": 1.767, "failures": [], "structure_from_the_learned_potential": {"cubic_cell_side_angstrom": 12.492, "positions_angstrom": {"H": [[11.926, 9.178, 1.412], [11.421, 5.766, 12.356], [2.62, 7.269, 0.759], [11.566, 4.498, 7.298], [10.002, 6.89, 8.039], [0.283, 5.704, 9.455], [9.815, 6.087, 1.889], [11.601, 7.725, 3.301], [6.035, 10.945, 7.862], [0.72, 9.179, 8.48], [11.098, 10.012, 10.783], [4.688, 5.143, 1.123], [10.977, 4.031, 9.955], [3.883, 7.442, 10.863], [1.739, 7.152, 5.756], [7.309, 11.357, 9.905], [10.415, 6.347, 9.947], [4.051, 7.839, 2.525], [1.001, 10.285, 12.326], [11.319, 5.024, 3.4], [3.418, 6.725, 8.963], [4.531, 12.315, 10.483]], "N": [[5.655, 8.941, 9.503], [3.691, 10.02, 11.412], [7.57, 9.789, 1.44], [7.111, 12.162, 5.434], [7.936, 9.225, 11.206], [1.921, 12.13, 10.697], [9.035, 4.805, 11.579], [3.534, 10.775, 8.664], [5.49, 11.501, 0.673], [7.576, 6.756, 9.983], [5.955, 4.831, 8.585], [8.342, 8.952, 8.411], [5.553, 8.69, 12.416], [6.19, 5.02, 11.524], [9.478, 0.678, 6.552], [7.791, 6.996, 0.438], [7.562, 6.591, 7.14], [8.715, 4.533, 8.817]], "Si": [[9.859, 4.994, 10.049], [1.105, 4.792, 10.307], [10.306, 12.168, 5.35], [8.926, 7.639, 7.377], [6.487, 6.866, 5.762], [1.144, 11.762, 12.26], [9.046, 2.469, 1.777], [5.623, 3.477, 3.494], [3.007, 3.951, 7.785], [7.884, 12.477, 6.941], [2.072, 5.293, 3.388], [5.347, 3.672, 7.398], [4.424, 2.255, 12.296], [8.29, 11.689, 4.171], [0.163, 3.137, 1.117], [7.429, 5.663, 8.584], [12.065, 0.648, 4.12], [4.73, 8.665, 6.081], [0.87, 9.821, 7.137], [1.245, 2.83, 8.872], [4.575, 10.048, 0.445], [3.233, 5.39, 9.602], [7.917, 1.588, 10.809], [11.066, 10.208, 6.401], [0.326, 2.633, 5.066], [2.665, 2.502, 4.999], [2.362, 0.077, 1.626], [3.324, 3.376, 2.878], [0.296, 5.197, 0.024], [12.022, 3.079, 7.226], [5.75, 1.171, 3.122], [8.002, 7.626, 3.982], [11.217, 1.459, 2.056], [3.034, 4.792, 5.579], [0.139, 8.352, 2.429], [2.278, 8.544, 5.718], [7.84, 0.552, 2.293], [11.307, 2.101, 11.455], [7.401, 9.706, 3.188], [3.188, 0.245, 5.609], [5.363, 4.817, 5.375], [5.674, 2.091, 10.3], [4.631, 0.407, 1.241], [7.241, 11.406, 0.744], [7.251, 8.624, 0.189], [8.828, 10.229, 7.341], [6.504, 1.705, 8.049], [3.433, 11.324, 10.339], [5.432, 12.181, 4.855], [10.419, 11.342, 10.914], [1.722, 9.574, 3.656], [7.378, 8.496, 9.757], [7.393, 4.159, 2.141], [1.488, 6.659, 1.508], [5.246, 9.987, 4.154], [7.663, 5.911, 11.549], [10.237, 1.659, 7.791], [5.3, 4.432, 10.153], [3.738, 9.302, 2.523], [5.667, 4.204, 0.487], [1.188, 0.461, 9.322], [8.466, 2.775, 8.823], [5.008, 9.899, 8.165], [11.324, 0.563, 9.565], [2.325, 11.635, 7.641], [11.427, 0.084, 0.14], [8.128, 11.01, 11.103], [4.679, 8.664, 10.924], [2.37, 2.33, 1.02], [8.352, 6.31, 1.98], [9.503, 8.719, 5.48], [1.651, 11.944, 3.828], [9.194, 3.085, 12.01], [0.06, 4.179, 3.351]]}}, "structure_relaxed_by_dft": {"cubic_cell_side_angstrom": 12.492, "positions_angstrom": {"H": [[11.935, 9.105, 1.379], [11.443, 5.804, 12.384], [2.631, 7.193, 0.768], [11.578, 4.48, 7.267], [9.957, 6.913, 8.076], [0.393, 5.676, 9.527], [9.823, 6.121, 1.861], [11.616, 7.702, 3.314], [6.028, 10.931, 7.85], [0.697, 9.223, 8.466], [11.121, 9.863, 10.83], [4.787, 5.178, 1.145], [11.031, 4.082, 9.971], [3.812, 7.484, 10.859], [1.701, 7.171, 5.732], [7.388, 11.486, 9.94], [10.469, 6.417, 9.852], [4.046, 7.82, 2.503], [0.968, 10.326, 12.352], [11.353, 5.1, 3.62], [3.514, 6.589, 9.17], [4.494, 12.351, 10.487]], "N": [[5.616, 8.953, 9.494], [3.688, 10.062, 11.412], [7.57, 9.812, 1.415], [7.086, 12.16, 5.375], [7.889, 9.219, 11.185], [1.887, 12.135, 10.676], [9.12, 4.963, 11.559], [3.519, 10.795, 8.658], [5.487, 11.514, 0.676], [7.561, 6.787, 9.955], [5.992, 4.799, 8.602], [8.3, 8.997, 8.386], [5.524, 8.715, 12.411], [6.283, 4.996, 11.522], [9.43, 0.755, 6.403], [7.766, 7.028, 0.444], [7.546, 6.617, 7.131], [8.75, 4.562, 8.806]], "Si": [[9.924, 5.062, 10.007], [1.142, 4.71, 10.394], [10.282, 12.178, 5.261], [8.911, 7.669, 7.374], [6.466, 6.868, 5.756], [1.137, 11.802, 12.247], [9.098, 2.498, 1.803], [5.655, 3.469, 3.506], [3.035, 3.916, 7.842], [7.874, 0.011, 6.866], [2.121, 5.309, 3.479], [5.384, 3.641, 7.41], [4.432, 2.27, 12.309], [8.266, 11.71, 4.091], [0.2, 3.214, 1.412], [7.437, 5.678, 8.573], [12.073, 0.628, 4.075], [4.701, 8.678, 6.06], [0.838, 9.859, 7.116], [1.232, 2.802, 8.889], [4.553, 10.072, 0.452], [3.299, 5.229, 9.724], [8.05, 1.793, 10.859], [11.034, 10.25, 6.393], [0.349, 2.577, 5.113], [2.686, 2.479, 4.993], [2.359, 0.094, 1.618], [3.364, 3.4, 2.917], [0.261, 5.116, 0.076], [12.026, 3.051, 7.252], [5.754, 1.176, 3.1], [8.002, 7.637, 3.987], [11.255, 1.474, 2.026], [3.096, 4.74, 5.638], [0.149, 8.301, 2.416], [2.244, 8.559, 5.711], [7.836, 0.591, 2.229], [10.504, 1.62, 11.151], [7.391, 9.709, 3.161], [3.193, 0.229, 5.596], [5.414, 4.767, 5.407], [5.732, 1.968, 10.329], [4.623, 0.423, 1.234], [7.237, 11.42, 0.716], [7.216, 8.642, 0.187], [8.784, 10.277, 7.314], [6.531, 1.691, 8.056], [3.413, 11.35, 10.329], [5.407, 12.171, 4.802], [10.457, 11.201, 10.925], [1.72, 9.563, 3.625], [7.336, 8.514, 9.723], [7.429, 4.171, 2.172], [1.511, 6.585, 1.541], [5.245, 9.978, 4.124], [7.69, 5.979, 11.527], [10.213, 1.621, 7.702], [5.417, 4.321, 10.178], [3.736, 9.286, 2.51], [5.735, 4.214, 0.492], [1.146, 0.454, 9.297], [8.496, 2.804, 8.774], [4.976, 9.908, 8.146], [11.252, 0.301, 9.349], [2.315, 11.642, 7.621], [11.421, 0.092, 0.112], [8.159, 10.956, 11.106], [4.643, 8.681, 10.92], [2.382, 2.37, 1.083], [8.354, 6.34, 1.973], [9.467, 8.779, 5.487], [1.65, 11.927, 3.803], [9.16, 3.299, 12.103], [0.075, 4.231, 3.527]]}}, "run_times": ["melt and quenches on learned NEPs in LAMMPS, and an anneal on PET-MAD-S 1.6, 6 runs (114 to 115 atoms): 2,601 to 4,213 s each on 4 vCPUs (AMD EPYC, Intel Xeon).", "r²SCAN+rVV10 relaxation in VASP, 6 runs (114 to 115 atoms): 444 to 1,184 s each on 16 vCPUs (AMD EPYC).", "r²SCAN response to a field in VASP, 4 runs (114 to 115 atoms): 1,097 to 3,749 s each on 16 vCPUs (AMD EPYC, Intel Xeon).", "r²SCAN+rVV10 force constants in VASP, 4 runs (114 to 115 atoms): 570 to 908 s each on 16 vCPUs (AMD EPYC, Intel Xeon).", "r²SCAN+rVV10 elastic constants in VASP, 6 runs (114 to 115 atoms): 791 to 2,000 s each on 16 vCPUs (AMD EPYC, Intel Xeon).", "HSE06 levels in VASP, 4 runs (114 to 115 atoms): 86 to 175 s each on 16 vCPUs (AMD EPYC).", "r²SCAN optical spectrum in VASP, 4 runs (114 to 115 atoms): 422 to 1,079 s each on 16 vCPUs (AMD EPYC, Intel Xeon)."]}